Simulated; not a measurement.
{"subject": "Diffusion of one Fe adatom on Ge(100)-(2×1), with one H on each dimer atom", "series": ["Adatoms on Ge(100)-(2×1), with one H on each dimer atom, in which the adatom changes"], "substrate": "The cell has Ge₅₆H₂₄ and one adatom, in 11.31 × 11.31 Å at 90°, and is 26.2 Å high. The slab was cut from the bulk crystal, with 7 atomic layers and an H-capped back. The lowest 2 layers and their H are held. Its lattice constants are r²SCAN+rVV10's. The clean slab was relaxed in each semilocal method, also from one random shake, which found nothing lower by over 0.02 eV.", "method": {"r²SCAN+rVV10": "Plane-wave PAW in the DFT code, with a cutoff of 510 eV (the middle of a smooth one), 2 × 2 k-points shifted off Γ, Gaussian smearing of 0.01 eV extrapolated to zero, and a dipole correction. Spin is collinear, with a free moment. Each site and saddle is converged to 0.03 eV/Å on DFT's own forces, and each saddle's DFT curvature along its path is negative or nearly zero, unless a doubt says otherwise. Forces had an SCF tolerance of 1e-6 eV an atom, which is looser than the default. Each energy had the default, and the program's search for lower electronic states.", "rev-vdW-DF2": "Converged in the same way in the same cell, with a cutoff of 510 eV. Its points began at r²SCAN+rVV10's, and it had no search of its own for other sites or paths.", "PBEsol": "Converged in the same way in the same cell, with a cutoff of 510 eV. Its points began at r²SCAN+rVV10's, and it had no search of its own for other sites or paths.", "HSE06+D3(BJ)": "Single points on r²SCAN+rVV10's structures, at 510 eV, with the search for lower electronic states. D3 has its published weights, under which its coefficients can jump along a path, so the barriers are HSE06's without it. Only each route's highest saddle was repeated.", "search": "The learned potential PET-OMat-S v1.0.0, corrected to this case's 628 r²SCAN+rVV10 points, proposed the structures. From 16 unlike places it found 19 sites and traced 40 paths between sites. Exchange with the surface's atoms isn't covered. Every energy here is DFT's, but which sites a saddle joins, and the stability of each point in other directions, rest on that corrected potential. Two uncorrected potentials also relaxed starts on and between the surface's caps. DFT tried 4 proposals of theirs, which gave a site under the lowest until then. Further rounds let routes stop at minima beneath the surface that lie above the lowest site, but DFT converged no lower route, so the sites and routes are the earlier rounds'.", "left_out": "The energies have no zero-point or thermal part, and no spin–orbit coupling. The cell is neutral, and the surface has no defects but those named."}, "known_errors": ["Against 87 measured barriers on flat faces, mostly of metals, r²SCAN+rVV10's median error is 26% (0.08 eV), more often too high than too low, which misses our mark of 20%. Between cases that share an adatom or a substrate and differ by over 0.1 eV, it has the right order in 169 of 186 pairs, with a mean error of 47% of the mean difference. The measurements have errors too, and those of different laboratories sometimes differ severalfold. Only 9 of them aren't on metals (Ge(001), Si(001), TiO2(110), graphene), and there the median error is 31% (0.09 eV), or 26% in PBEsol.", "Against 26 measured adsorption energies of metal atoms, nearly all on metals, r²SCAN+rVV10's median error is 26% (0.53 eV; always guessing the measured median gives 15%), and it binds too strongly in 21. That misses our mark of 10%.", "A harder search from other starts, begun on another potential, was made for 19 random cases of this sort (4 slower ones, on the less symmetric faces above all, had not ended, and may do worse). It changed 1 of 18 barriers by over 0.03 eV (+0.12 eV), and 3 more had a value in only one of the searches. Rearranged structures are only met by chance, and it met one over 0.1 eV below the usual search's lowest in 4 of those cases. In one its lowest site was 0.1 eV (3%) lower.", "Thicker or wider slabs of this sort weren't tried with an adatom."], "meanings": "An adsorption energy is from the clean slab and the free atom, and is negative where the atom binds. A barrier for hopping is the highest saddle on the lowest route that was found from the adatom's lowest site to a copy of it, less that site's energy. A structure counts as rearranged, and not as a site, if an atom of the slab has left its place, or if the adatom lies over 2 Å below where it would touch the slab from above (by covalent radii). Hydrogen isn't counted in that height, and at a site the hydrogens may have turned, and one may have left its atom, by up to 4.2 Å.", "doubts": ["Some of these results are doubtful; see the notes after them."], "energies_eV": {"adsorption energy": {"r²SCAN+rVV10": -2.548, "rev-vdW-DF2": -2.791}, "adsorption energy in a structure with a surface bond to H opened": {"r²SCAN+rVV10": -1.51}}, "agreement_between_methods": ["The barrier for hopping spans 0.779 eV among these 4 methods, or 133% of their mean size.", "The adsorption energy spans 1.257 eV among these 4 methods, or 48% of their mean size.", "They agree on the sign of each energy that more than one of them gives."], "rates_per_second": {"about": "At 25, 100, 250 and 400 °C, for crossing one copy of that saddle from the site that its barrier counts from, by transition-state theory with no tunnelling or recrossing. The prefactors haven't been checked against measurements, and an error of 0.1 eV in a barrier changes a rate 49-fold at 25 °C and 5.6-fold at 400 °C.", "hopping, in any other direction": {"prefactor": "6.2e12, 7.8e12, 1.1e13, 1.4e13 (assumed to be kT/h, so these rates may be tenfold off or more)", "r²SCAN+rVV10": "9.0e-4, 1.7e0, 1.0e4, 1.4e6", "rev-vdW-DF2": "2.2e-6, 1.4e-2, 3.3e2, 9.4e4", "fastest_over_slowest": "4.2e2, 1.2e2, 31, 14"}}, "sites_and_saddles_in_r²SCAN+rVV10": {"lowest site": {"nearest_neighbours_A": "2 H at 1.83, 1 Ge at 2.64, 1 Ge at 2.65, 3 Ge at 2.80, 1 Ge at 2.81, 1 Ge at 2.94, 1 Ge at 2.95", "height_over_the_clean_slab's_outermost_atom_A": -1.98, "most_displaced_atom_of_the_slab": "Ge, by 1.29 Å, with its neighbours 1 H at 1.65, 2 Ge at 2.54, 1 Fe at 2.64 Å", "adatom's_Bader_charge_e": 0.73, "adatom's_Hirshfeld_moment_muB": 3.2, "cell's_moment_muB": 4.0, "highest_filled_and_lowest_empty_level_at_the_sampled_k_points_from_the_vacuum_eV": {"r²SCAN+rVV10": [-5.01, -4.4]}, "atoms_around_the_adatom_A": "Fe 0.00 0.00 0.00; H 0.69 -0.69 1.55; H -0.69 0.69 1.55; Ge -1.76 1.76 0.88; Ge 1.77 -1.76 0.89; Ge -2.72 -0.01 -0.66; Ge 0.01 2.72 -0.66; Ge -0.01 -2.72 -0.66; Ge 2.73 0.01 -0.66; Ge -1.36 -1.36 -2.23; Ge 1.37 1.36 -2.23; Ge 0.00 0.00 -3.68"}, "saddle of the hop in another direction": {"energy_over_the_lowest_site_eV": 0.937, "nearest_neighbours_A": "1 H at 2.39, 1 Ge at 2.56, 1 Ge at 2.57, 2 Ge at 2.73, 1 Ge at 2.83, 1 Ge at 2.89, 1 Ge at 3.01", "height_over_the_clean_slab's_outermost_atom_A": -2.49, "most_displaced_atom_of_the_slab": "H, by 1.25 Å, with its neighbours 1 Ge at 1.60 Å", "adatom's_Bader_charge_e": 0.48, "adatom's_Hirshfeld_moment_muB": 3.01, "cell's_moment_muB": 4.0, "highest_filled_and_lowest_empty_level_at_the_sampled_k_points_from_the_vacuum_eV": {"r²SCAN+rVV10": [-4.06, -3.69]}, "adatom's_rough_share_of_the_motion_along_the_path": 0.1, "atoms_around_the_adatom_A": "Fe 0.00 0.00 0.00; H 0.93 -0.92 2.00; Ge -1.24 -1.63 -1.55; Ge 1.63 1.24 -1.55; Ge -2.72 -0.08 -0.15; Ge 0.08 2.72 -0.15; Ge -1.82 1.83 1.15; Ge 1.88 -1.88 1.13; Ge 0.18 -0.18 -3.00; Ge 0.25 -3.09 -0.24; Ge 3.09 -0.25 -0.24; H -1.48 1.49 2.61"}, "other site 1": {"energy_over_the_lowest_site_eV": 0.596, "nearest_neighbours_A": "1 H at 1.51, 1 Ge at 2.22, 1 Ge at 2.33, 2 Ge at 2.46, 1 Ge at 2.50, 1 Ge at 2.53, 1 Ge at 2.60", "height_over_the_clean_slab's_outermost_atom_A": -1.72, "most_displaced_atom_of_the_slab": "H, by 2.85 Å, with its neighbours 1 Fe at 1.51 Å", "adatom's_Bader_charge_e": 0.23, "adatom's_Hirshfeld_moment_muB": 1.61, "cell's_moment_muB": 2.0, "highest_filled_and_lowest_empty_level_at_the_sampled_k_points_from_the_vacuum_eV": {"r²SCAN+rVV10": [-4.73, -4.05]}, "atoms_around_the_adatom_A": "Fe 0.00 0.00 0.00; H 0.25 -0.19 1.48; Ge -1.64 1.14 -0.96; Ge 0.64 2.20 0.40; Ge 1.57 -1.64 -0.94; Ge 0.12 -0.18 -2.45; Ge -0.42 -2.43 0.40; Ge 2.49 0.30 0.33; Ge -2.38 -0.66 0.83; H 0.57 2.69 1.86; H 2.97 -0.08 1.74; H 0.02 -2.97 1.77"}, "structure with a surface bond to H opened": {"found": "Apart from the search, by a relaxation that began with the atom inside such a bond. Here one Ge–H bond has gone from 1.54 to 3.85 Å, with that H 1.60 Å from the adatom.", "nearest_neighbours_A": "1 H at 1.60, 1 Ge at 2.44", "height_over_the_clean_slab's_outermost_atom_A": 0.8, "most_displaced_atom_of_the_slab": "H, by 2.48 Å, with its neighbours 1 Fe at 1.60 Å", "adatom's_Hirshfeld_moment_muB": 3.75, "atoms_around_the_adatom_A": "Fe 0.00 0.00 0.00; H 0.52 0.52 1.42; Ge 0.70 -0.91 -2.15; H -2.76 2.55 -0.80; H 3.17 2.24 -0.81; Ge 1.69 0.89 -3.51; Ge -1.10 -1.90 -3.51"}}, "clean_surface": {"band_edges_on_a_Γ_centred_2x2_mesh_from_the_vacuum_eV": {"r²SCAN+rVV10": [-4.9, -3.54]}, "the_same_at_the_k_points_of_the_adatom's_runs,_which_can_miss_the_edges": {"r²SCAN+rVV10": [-4.93, -3.54]}}, "free_atom": {"moment_muB": {"r²SCAN+rVV10": 4.0, "rev-vdW-DF2": 4.0}}, "notes_on_the_results": {"doubts": ["The search's lowest site opens no bond of the surface's caps. A separate start, with the atom inside one of the surface's bonds to H, ended with one Ge–H bond open, 1.04 eV higher in r²SCAN+rVV10. That is only a local minimum, and the search itself converged a lower one with such a bond open, 0.38 eV above its lowest site.", "The search in r²SCAN+rVV10 ended with a site or path that DFT hadn't converged and that might change a barrier.", "At the lowest site the atom lies within the top layers, with six or more of their atoms around it, so it is no ordinary adatom.", "At the saddle of the hop in the easiest direction one Ge–H bond has gone from 1.54 to 2.15 Å, with that H 1.53 Å from the adatom. So that barrier is of a move that breaks or stretches such a bond, and only the corrected potential says that it's remade afterwards.", "For the lowest site, saddle of the hop in the easiest direction and saddle of the hop in another direction, the program warned in HSE06+D3(BJ) that D3's coefficients switch near this geometry, which affects the adsorption energy.", "In r²SCAN+rVV10, rev-vdW-DF2, PBEsol and HSE06+D3(BJ) the spin differs between a site and its saddle. The barrier assumes that it changes freely, and a crossing of the two states elsewhere on the path could lie higher.", "In HSE06+D3(BJ) the spin differs between a site and its saddle. The barrier assumes that it changes freely, and a crossing of the two states elsewhere on the path could lie higher."]}, "run_times": ["r²SCAN+rVV10 relaxation of a clean slab (80 atoms): 104 s on 16 vCPUs (AMD EPYC).", "search for sites and paths on the learned potential PET-OMat-S v1.0.0 (81 atoms): 1,357 s on 8 vCPUs (AMD EPYC).", "r²SCAN+rVV10 single points that steer the search in the DFT code, 122 runs (81 atoms): 13 to 41 s each on one H100.", "search for sites and paths on the learned potential PET-OMat-S v1.0.0, corrected to the DFT points so far, 14 runs (81 atoms): 1,710 to 14,477 s each on 16 vCPUs (AMD EPYC, Intel Xeon).", "r²SCAN+rVV10 points that settle a minimum, and its search for lower states, in the DFT code, 15 runs (81 atoms): 41 to 110 s each on one H100.", "r²SCAN+rVV10 points that settle a saddle, and its search for lower states, in the DFT code, 42 runs (81 atoms): 31 to 276 s each on one H100.", "search for sites between the caps, on the learned potential PET-OMat-S v1.0.0 (81 atoms): 69 s on 16 vCPUs (AMD EPYC).", "search for sites between the caps, on the learned potential PET-MAD-S v1.6.0 (81 atoms): 120 s on 16 vCPUs (AMD EPYC).", "r²SCAN+rVV10 single point of a clean slab, with the search for lower states, in the DFT code (80 atoms): 138 s on 16 vCPUs (AMD EPYC).", "r²SCAN+rVV10 states of a free atom in the DFT code (1 atoms): 74 s on 8 vCPUs (AMD EPYC).", "r²SCAN+rVV10 single point of a clean slab, for its band edges, in the DFT code (80 atoms): 9 s on one H200.", "rev-vdW-DF2 relaxation of a clean slab, 2 runs (80 atoms): 44 to 374 s each on 16 vCPUs (AMD EPYC 9755, Intel Xeon 6975P-C).", "rev-vdW-DF2 points that settle a minimum, and its search for lower states, in the DFT code, 2 runs (81 atoms): 33 to 71 s each on one H100.", "PBEsol relaxation of a clean slab, 2 runs (80 atoms): 28 to 129 s each on 16 vCPUs (Intel Xeon).", "PBEsol points that settle a minimum, and its search for lower states, in the DFT code, 2 runs (81 atoms): 46 to 58 s each on one H100.", "rev-vdW-DF2 single point of a clean slab, with the search for lower states, in the DFT code (80 atoms): 160 s on 16 vCPUs (AMD EPYC).", "rev-vdW-DF2 states of a free atom in the DFT code (1 atoms): 270 s on 8 vCPUs (AMD EPYC).", "rev-vdW-DF2 points that settle a saddle, and its search for lower states, in the DFT code, 3 runs (81 atoms): 57 to 119 s each on one H100.", "PBEsol single point of a clean slab, with the search for lower states, in the DFT code (80 atoms): 98 s on 16 vCPUs (Intel Xeon).", "PBEsol states of a free atom in the DFT code (1 atoms): 42 s on 8 vCPUs (AMD EPYC).", "PBEsol points that settle a saddle, and its search for lower states, in the DFT code, 3 runs (81 atoms): 41 to 123 s each on one H100.", "HSE06+D3(BJ) single point of a clean slab, with the search for lower states, in the DFT code (80 atoms): 1,901 s on 32 vCPUs (AMD EPYC 9755).", "HSE06+D3(BJ) states of a free atom in the DFT code (1 atoms): 283 s on 8 vCPUs (Intel Xeon).", "HSE06+D3(BJ) single point of a clean slab, for its band edges, in the DFT code (80 atoms): 112 s on 32 vCPUs (AMD EPYC 9755).", "HSE06+D3(BJ) single points, with the search for lower states, in the DFT code (81 atoms): 197 s on one H100."]}